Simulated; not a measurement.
{"material": "Pb(111) on N-ended Ta₂N(11−21) (ε-Fe₂N structure)", "family": "metal films on conducting carbides and nitrides", "design": {"metal": "Pb(111)", "substrate": "Ta2N(11-21):N"}, "interface": "Pb(111) on N-ended Ta₂N(11−21) (ε-Fe₂N structure)", "metal_structure": "fcc", "model": "A clean film on a clean face, at 0 K. It is strained to a common cell with at least six of its atoms to a layer, and never to a smaller one or a multiple of that, even where the two lattices match, so it usually meets the face at many different sites. The work of adhesion is the work to part them, or twice the metal's surface energy if that is less. The contact angle follows from it by the Young–Dupré equation.", "method": "r²SCAN+rVV10 with PAW at 450 eV, in the DFT code. The learned potential PET-MAD searched for the face's reconstruction and the film's placing, and DFT relaxed the lowest that it found, with the ceramic's lower half held and the film's outer layers rigid. There is no dipole correction. Each material's crystal and surface energy, and an insulator's band edges, were calculated once beforehand, and aren't among this design's timed runs.", "check_against_measurements": {"summary": "The work of adhesion was compared with published wetting, mostly read at second hand (Samsonov 1980, Xiao 1996, Nicholas 1998, Frage 2002, and others). Nearly all is of liquid drops, whose works were divided by 0.78, the median ratio of the liquids' measured tensions to the calculated surface energies. Only six pairs on these crystals were scored, too few for a verdict. Changes between Ag, Cu, Co and Ni on TiN were 0.89 J/m² off, against 1.68 for predicting none. The one change of substrate was 2.7 J/m² off, against a single doubtful angle for Co on ZrN, so the least change is supported only for a change of metal. On TiN and TiC, Ag, Cu, Co and Sn came out 0.5 to 1.2 J/m² too high. Pairs that reacted in the laboratory or were disputed were left out, though some are allowed here, such as Co on TiC. The angle was not scored, and the height is unchecked. Those six are all on the rock salt structure. Two that were found later, Cu on Mo₂C and Ag on Ti₂SnC, were missed by 0.1 and 0.2 J/m². The second was calculated to wet fully, so its value is just twice silver's surface energy. The other structures are unchecked, as are films of Sb, Bi and compounds.", "properties": {"work of adhesion": {"bar": "missed, with an error in a change of 1.30 J/m² where at most 0.45 was allowed, on 4 independent changes where 8 were needed", "least_change_taken_as_resolved": "1.5 J/m²"}}}, "warnings": ["This face's ending names its highest atoms, or an ionic crystal's highest cation, which needn't make up its whole outer plane.", "To fit the cell, the film is strained by over 7% in one direction, far more than a thick film would hold. The work to part is that strained film's, while the metal's surface energy, which sets the contact angle and caps the work of adhesion, is the unstrained one."], "work_of_adhesion_J_per_m2": 0.93, "work_to_part_J_per_m2": 0.94, "work_to_part_before_sides_relax_J_per_m2": 1.21, "work_to_part_by_PET_MAD_J_per_m2": 0.67, "given_back_as_sides_relax_J_per_m2": {"film": 0.12, "ceramic": 0.15}, "contact_angle_degrees": 0, "metal_surface_energy_J_per_m2": 0.47, "ceramic_surface_energy_mean_of_both_faces_J_per_m2": 2.89, "first_layer_above_highest_ceramic_atom_angstrom": 2.08, "first_layer_to_nearest_ceramic_atom": {"Pb–Ta": {"least_angstrom": 3.12, "mean_angstrom": 3.34, "film_atoms": 10, "film_atoms_near_the_least": 7, "near_means_within_angstrom": 0.35}, "Pb–N": {"least_angstrom": 2.41, "mean_angstrom": 2.86, "film_atoms": 10, "film_atoms_near_the_least": 4, "near_means_within_angstrom": 0.35}}, "in_the_top_angstrom_of_a_cell_of_the_bare_face": "4 N and 3 Ta", "area_angstrom2": 102.1, "film_principal_strains": [0.0416, -0.0775], "angle_as_laid_between_film_shortest_in_plane_bond_and_face_shortest_repeat_degrees": 0.0, "k_mesh": [4, 2, 1], "crystals": ["Ta₂N is indexed in P-31m, with a = 5.279 Å, c = 4.921 Å, as DFT relaxed it. It started from the Materials Project's entry mp-1079438, which PET-MAD relaxed first."], "structure_relaxed_by_PET_MAD": {"cell_angstrom": [[7.217, 0.0, 0.0], [2.849, 14.149, 0.0], [0.0, 0.0, 30.225]], "elements": ["Ta", "Ta", "Ta", "Ta", "Ta", "Ta", "N", "N", "Ta", "Ta", "Ta", "Ta", "Ta", "Ta", "N", "N", "N", "N", "Ta", "Ta", "Ta", "Ta", "Ta", "Ta", "N", "N", "Ta", "Ta", "Ta", "Ta", "Ta", "Ta", "N", "N", "N", "N", "Ta", "Ta", "Ta", "Ta", "Ta", "Ta", "N", "N", "Ta", "Ta", "Ta", "Ta", "Ta", "Ta", "N", "N", "N", "N", "Ta", "Ta", "Ta", "Ta", "Ta", "Ta", "N", "N", "Ta", "Ta", "Ta", "Ta", "Ta", "Ta", "N", "N", "N", "N", "Pb", "Pb", "Pb", "Pb", "Pb", "Pb", "Pb", "Pb", "Pb", "Pb", "Pb", "Pb", "Pb", "Pb", "Pb", "Pb", "Pb", "Pb", "Pb", "Pb", "Pb", "Pb", "Pb", "Pb", "Pb", "Pb", "Pb", "Pb", "Pb", "Pb", "Pb", "Pb", "Pb", "Pb", "Pb", "Pb", "Pb", "Pb", "Pb", "Pb"], "positions_angstrom": [[5.106, 4.09, 5.674], [6.53, 11.165, 5.674], [3.019, 6.564, 5.656], [4.444, 13.639, 5.656], [6.937, 1.785, 5.663], [8.361, 8.86, 5.663], [1.862, 1.575, 5.519], [3.287, 8.65, 5.519], [2.045, 3.654, 5.948], [3.469, 10.729, 5.948], [3.994, 1.327, 5.938], [5.418, 8.402, 5.938], [7.42, 6.055, 5.875], [8.844, 13.13, 5.875], [7.181, 3.943, 5.5], [8.605, 11.017, 5.5], [3.555, 4.91, 6.831], [4.979, 11.984, 6.831], [1.729, 1.43, 7.822], [3.154, 8.504, 7.822], [7.042, 3.779, 7.852], [8.466, 10.854, 7.852], [5.095, 6.152, 7.803], [6.52, 13.227, 7.803], [7.208, 5.921, 7.96], [8.632, 12.996, 7.96], [5.968, 0.986, 8.215], [7.393, 8.061, 8.215], [2.098, 5.686, 8.199], [3.522, 12.761, 8.199], [4.06, 3.332, 8.212], [5.484, 10.407, 8.212], [3.608, 6.893, 9.187], [5.033, 13.968, 9.187], [7.47, 2.177, 9.187], [8.894, 9.252, 9.187], [7.072, 5.784, 10.15], [8.478, 12.847, 10.141], [3.645, 1.087, 10.166], [5.08, 8.155, 10.168], [1.711, 3.392, 10.191], [3.137, 10.466, 10.175], [3.839, 3.185, 10.39], [5.267, 10.256, 10.379], [4.082, 5.28, 10.527], [5.504, 12.354, 10.518], [5.975, 2.884, 10.609], [7.404, 9.962, 10.601], [0.685, 0.545, 10.515], [2.109, 7.61, 10.524], [7.612, 4.192, 13.65], [9.09, 11.347, 13.644], [5.614, 6.579, 11.493], [7.017, 13.642, 11.482], [3.664, 2.97, 12.546], [5.088, 10.047, 12.521], [1.743, 5.347, 12.66], [3.154, 12.422, 12.533], [5.688, 0.636, 12.442], [7.149, 7.714, 12.495], [0.56, 0.369, 12.703], [2.034, 7.461, 12.695], [0.871, 2.471, 12.786], [2.265, 9.564, 12.787], [2.672, 0.118, 12.907], [4.11, 7.204, 12.89], [5.983, 4.882, 12.768], [7.391, 11.943, 12.779], [4.204, 1.348, 13.616], [5.602, 8.441, 13.613], [3.828, 5.073, 12.768], [5.212, 12.141, 12.753], [13.851, 3.73, 16.004], [10.297, 3.776, 15.704], [8.792, 6.621, 15.801], [12.399, 6.58, 15.832], [10.838, 9.424, 15.681], [9.281, 12.333, 16.017], [14.445, 9.483, 15.236], [12.98, 12.345, 15.744], [8.365, 0.948, 15.727], [12.035, 0.981, 15.937], [13.354, 1.916, 19.027], [9.73, 1.914, 18.645], [8.172, 4.774, 18.83], [11.75, 4.736, 18.776], [10.172, 7.573, 18.801], [8.59, 10.391, 18.788], [13.789, 7.597, 18.804], [12.182, 10.399, 18.812], [10.628, 13.253, 18.974], [14.189, 13.207, 18.868], [5.633, -0.155, 21.864], [9.242, -0.155, 21.864], [7.646, 2.675, 21.864], [11.255, 2.675, 21.864], [9.659, 5.504, 21.864], [8.064, 8.334, 21.864], [13.268, 5.504, 21.864], [11.672, 8.334, 21.864], [10.077, 11.164, 21.864], [13.686, 11.164, 21.864], [13.128, 3.618, 24.725], [9.52, 3.618, 24.725], [7.925, 6.448, 24.725], [11.533, 6.448, 24.725], [9.938, 9.278, 24.725], [8.343, 12.108, 24.725], [13.546, 9.278, 24.725], [11.951, 12.108, 24.725], [7.507, 0.788, 24.725], [11.115, 0.788, 24.725]]}, "structure_relaxed_by_DFT": {"cell_angstrom": [[7.217, 0.0, 0.0], [2.849, 14.149, 0.0], [0.0, 0.0, 30.225]], "elements": ["Ta", "Ta", "Ta", "Ta", "Ta", "Ta", "N", "N", "Ta", "Ta", "Ta", "Ta", "Ta", "Ta", "N", "N", "N", "N", "Ta", "Ta", "Ta", "Ta", "Ta", "Ta", "N", "N", "Ta", "Ta", "Ta", "Ta", "Ta", "Ta", "N", "N", "N", "N", "Ta", "Ta", "Ta", "Ta", "Ta", "Ta", "N", "N", "Ta", "Ta", "Ta", "Ta", "Ta", "Ta", "N", "N", "N", "N", "Ta", "Ta", "Ta", "Ta", "Ta", "Ta", "N", "N", "Ta", "Ta", "Ta", "Ta", "Ta", "Ta", "N", "N", "N", "N", "Pb", "Pb", "Pb", "Pb", "Pb", "Pb", "Pb", "Pb", "Pb", "Pb", "Pb", "Pb", "Pb", "Pb", "Pb", "Pb", "Pb", "Pb", "Pb", "Pb", "Pb", "Pb", "Pb", "Pb", "Pb", "Pb", "Pb", "Pb", "Pb", "Pb", "Pb", "Pb", "Pb", "Pb", "Pb", "Pb", "Pb", "Pb", "Pb", "Pb"], "positions_angstrom": [[5.106, 4.09, 5.674], [6.53, 11.165, 5.674], [3.019, 6.564, 5.656], [4.444, 13.639, 5.656], [6.937, 1.785, 5.663], [8.361, 8.86, 5.663], [1.862, 1.575, 5.519], [3.287, 8.65, 5.519], [2.045, 3.654, 5.948], [3.469, 10.729, 5.948], [3.994, 1.327, 5.938], [5.418, 8.402, 5.938], [7.42, 6.055, 5.875], [8.844, 13.13, 5.875], [7.181, 3.943, 5.5], [8.605, 11.017, 5.5], [3.555, 4.91, 6.831], [4.979, 11.984, 6.831], [1.729, 1.43, 7.822], [3.154, 8.504, 7.822], [7.042, 3.779, 7.852], [8.466, 10.854, 7.852], [5.095, 6.152, 7.803], [6.52, 13.227, 7.803], [7.208, 5.921, 7.96], [8.632, 12.996, 7.96], [5.968, 0.986, 8.215], [7.393, 8.061, 8.215], [2.098, 5.686, 8.199], [3.522, 12.761, 8.199], [4.06, 3.332, 8.212], [5.484, 10.407, 8.212], [3.608, 6.893, 9.187], [5.033, 13.968, 9.187], [7.47, 2.177, 9.187], [8.894, 9.252, 9.187], [7.063, 5.779, 10.14], [8.464, 12.838, 10.112], [3.652, 1.077, 10.158], [5.098, 8.143, 10.157], [1.714, 3.4, 10.191], [3.143, 10.466, 10.175], [3.83, 3.187, 10.428], [5.258, 10.257, 10.403], [4.076, 5.292, 10.53], [5.496, 12.364, 10.514], [5.96, 2.888, 10.582], [7.391, 9.97, 10.571], [0.685, 0.554, 10.515], [2.119, 7.626, 10.536], [7.628, 4.235, 13.632], [9.103, 11.405, 13.604], [5.618, 6.583, 11.477], [7.024, 13.638, 11.461], [3.67, 2.98, 12.584], [5.091, 10.073, 12.536], [1.75, 5.383, 12.669], [3.149, 12.46, 12.506], [5.656, 0.665, 12.413], [7.131, 7.756, 12.473], [0.539, 0.385, 12.69], [2.027, 7.467, 12.696], [0.827, 2.505, 12.752], [2.23, 9.581, 12.775], [2.649, 0.144, 12.86], [4.1, 7.223, 12.872], [5.995, 4.874, 12.726], [7.405, 11.922, 12.717], [4.198, 1.31, 13.618], [5.604, 8.458, 13.589], [3.827, 5.098, 12.708], [5.213, 12.177, 12.714], [13.827, 3.632, 15.948], [10.385, 3.741, 15.64], [8.695, 6.475, 15.779], [12.454, 6.499, 15.683], [10.778, 9.317, 15.587], [9.32, 12.274, 15.964], [14.476, 9.43, 15.219], [12.954, 12.215, 15.728], [8.364, 0.931, 15.645], [12.028, 0.882, 15.908], [13.217, 2.062, 18.984], [9.661, 2.001, 18.479], [8.099, 4.854, 18.831], [11.617, 4.857, 18.535], [10.054, 7.711, 18.516], [8.479, 10.466, 18.803], [13.684, 7.676, 18.62], [12.079, 10.518, 18.561], [10.521, 13.403, 18.833], [14.108, 13.28, 18.797], [5.756, -0.131, 21.672], [9.365, -0.131, 21.672], [7.77, 2.699, 21.672], [11.378, 2.699, 21.672], [9.783, 5.529, 21.672], [8.187, 8.359, 21.672], [13.391, 5.529, 21.672], [11.796, 8.359, 21.672], [10.2, 11.189, 21.672], [13.809, 11.189, 21.672], [13.252, 3.643, 24.532], [9.643, 3.643, 24.532], [8.048, 6.472, 24.532], [11.656, 6.472, 24.532], [10.061, 9.302, 24.532], [8.466, 12.132, 24.532], [13.67, 9.302, 24.532], [12.074, 12.132, 24.532], [7.63, 0.813, 24.532], [11.239, 0.813, 24.532]]}, "work_of_adhesion_is_capped": "The calculated work to part is larger than the metal's own work of cohesion, so the work of adhesion is the latter. The work to part is the interface's, and a margin of under about 0.1 J/m² doesn't settle which would break first.", "run_times": ["search of a film's placings with PET-MAD (112 atoms): 75 s on 16 vCPUs (AMD EPYC).", "r²SCAN+rVV10 relaxation of a slab, 5 runs (40 to 112 atoms): 67 to 647 s each on 16 vCPUs (AMD EPYC, Intel Xeon)."]}